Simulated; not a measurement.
{"formula": "Rb2CaFeF6", "space_group": "I4/mmm", "property": "relaxed structure and formation energy", "method": {"name": "r²SCAN+U (U = 2.5 eV on Fe)", "program": "dft", "known_error": "On oxides and halides with a U in our tests, it missed measured formation enthalpies by 0.03 eV per atom and volumes by 1% on average. Its competing phases and elements may have used any of our builds. Put on one zero, their energies agreed within 0.13 meV per atom in nine of ten, but about one magnetic run in fifty ended in another state."}, "notes": ["A learned potential took the relaxation's first steps, and DFT finished it. No distortion of lower symmetry was looked for, except any that an order of spins or orbitals brings, so the crystal may be unstable against one.", "The hull is built from a list of measured and predicted phases of these elements, in the same method. Most of those were relaxed by a learned potential and then loosely by DFT, which in a few left the potential's cell as it was.", "The energies of the metals with a U, and of O₂, F₂ and Cl₂, each have a shift that is fitted to measured formation enthalpies.", "In our tests on fluorides of Cr and Co, the method favoured the metal's higher valence by about 0.2 eV per metal atom, which bears on the energy above the hull.", "A label such as F1 counts that element's sites, in the structure's order.", "The formation energy is relative to bcc Rb, fcc Ca, Fe's fitted energy and F₂'s fitted energy.", "Our list of phases has no other structure of this formula, so none was compared.", "In our tests on five chlorides and bromides, the gap in r²SCAN with a U was up to 1.5 eV too narrow. We have tested no fluoride, whose gap may be several eV too narrow.", "r²SCAN+U can choose the wrong magnetic order, or give one to a crystal that really has none."], "caution": "Some of these results are doubtful; see the notes after them.", "values": {"formation_energy_eV_per_atom": -3.261, "energy_above_hull_meV_per_atom": 0, "band_gap_eV": 3.43, "gap_is_direct": false, "least_direct_gap_eV": 3.57, "density_g_per_cm3": 3.95, "volume_Å3_per_atom": 15.99, "magnetic_order": "ferromagnetic", "kind_of_order_is_decided_in_this_method": false, "net_moment_μB_per_formula_unit": 4.0, "dimensions_of_bonding": 3, "is_polar": false, "nearest_neighbours_Å": {"Fe–F": 2.01, "Ca–F": 2.22, "Rb–F": 3.04}, "neighbours": {"Rb": "12 F (8 at 3.04 and 4 at 3.07 Å) [RbF₁₂ cuboctahedron]", "Ca": "6 F (4 at 2.22 and 2 at 2.24 Å) [CaF₆ octahedron]", "Fe": "6 F (2 at 2.01 and 4 at 2.11 Å) [FeF₆ octahedron]", "F1": "1 Fe at 2.01 Å, 1 Ca at 2.24 Å and 4 Rb at 3.07 Å", "F2": "1 Fe at 2.11 Å, 1 Ca at 2.22 Å and 4 Rb at 3.04 Å"}, "shortest_distances_of_other_pairs_Å": {"Rb–Ca": 3.73, "Rb–Fe": 3.73}, "lowest_mixture_of_other_formulas": [{"formula": "Rb2FeF4", "space_group": "I4/mmm", "share_of_atoms": 0.7, "formation_energy_eV_per_atom": -2.833, "structure_is_from": "the Materials Project"}, {"formula": "CaF2", "space_group": "Fm-3m", "share_of_atoms": 0.3, "formation_energy_eV_per_atom": -4.259, "structure_is_from": "the Materials Project"}], "energy_above_that_mixture_meV_per_atom": 0}, "structure": {"cell": {"a": 6.134, "c": 8.501}, "sites": [["Rb", "4d", 0, 0.5, 0.25], ["Ca", "2a", 0, 0, 0], ["Fe", "2b", 0, 0, 0.5], ["F", "4e", 0, 0, 0.263], ["F", "8h", 0.2562, 0.2562, 0]], "relaxed_in": "r²SCAN+U (U = 2.5 eV on Fe)", "before_relaxation": {"source": "a calculated one from the Alexandria database", "space_group": "I4/mmm", "cell": {"a": 6.219, "c": 8.641}, "sites": [["Rb", "4d", 0, 0.5, 0.25], ["Ca", "2a", 0, 0, 0], ["Fe", "2b", 0, 0, 0.5], ["F", "4e", 0, 0, 0.2625], ["F", "8h", 0.2563, 0.2563, 0]]}}, "notes_on_the_results": {"notes": ["Another state ties with parallel spins, which are shown by convention.", "The lowest orders that were compared lie within 1 meV per magnetic atom of each other, so in this method the crystal would order only below about 10 K, if at all, unless other pairs of spins couple more strongly.", "Through its 6 F, Ca shares corners with 6 Fe. Through its 6 F, Fe shares corners with 6 Ca. That count leaves out Rb.", "The magnetic order is undecided, since the lowest states are too close to rank with confidence.", "The gap depends on the order: in r²SCAN+U and on the same k-points, another state, with opposed spins and no net moment, has a gap that is 0.10 eV wider.", "Occupations of the d shells' natural orbitals, out of 1 for each spin, with U = 2.5 eV on Fe: Fe, majority 1.00 × 4, 0.99 and minority 1.00, 0.09, 0.06, 0.03 × 2.", "The electrons with a U may settle in several states, and this is the lowest that a search found in this cell.", "The band gap runs from the top of the valence bands at the zone-boundary point k = (0.5, 0.5, 0) in the minority spin to the bottom of the conduction bands at Γ in the other. The least direct gap within one spin lies at the zone-boundary point k = (0.5, 0.5, 0). Here k is in the reciprocal axes of the conventional cell."]}, "run_times": {"relaxation_and_ground_state": ["The learned potential PET-OMat, first guess at the structure, which DFT may not use (10 atoms): 8 s on 4 vCPUs (AMD EPYC).", "r²SCAN+U single point, 11 runs: from 7 s (10 atoms, 75 k-points, light settings) to 28 s (20 atoms, 32 k-points, spin-polarised, light settings) on 4 vCPUs (Intel Xeon), summing to 2.3 min.", "r²SCAN+U search for the lowest filling of the orbitals, 2 runs (10 atoms, 16 k-points, spin-polarised, light settings): 8 to 21 s each on 4 vCPUs (Intel Xeon).", "r²SCAN+U relaxation (10 atoms, 75 k-points, spin-polarised, 7 steps): 26 s on 4 vCPUs (Intel Xeon).", "r²SCAN+U relaxation, 2 runs (spin-polarised, 2 steps): 11 s (10 atoms, 6×6×6 k-mesh) and 29 s (20 atoms, 108 k-points) on 16 vCPUs (Intel Xeon).", "r²SCAN+U single point with band energies (10 atoms, 6×6×6 k-mesh, bands at 59 k-points, spin-polarised): 12 s on 16 vCPUs (Intel Xeon).", "r²SCAN+U single point with band energies (10 atoms, 6×6×6 k-mesh, bands at 29 k-points, spin-polarised): 24 s on 4 vCPUs (Intel Xeon).", "Together these used 29 vCPU-minutes."]}}